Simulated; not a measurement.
{"formula": "Ag3ScSb3Se8", "space_group": "R-3m", "property": "optical response and colour of a metal", "method": {"name": "r²SCAN", "program": "dft", "known_error": "In our tests on 21 metals, its reflectance near 633 nm missed the measured one by 4 percentage points in the median, but by 19 to 28 in copper, TiN and AuAl₂, and in an earlier test by 38 in VN."}, "notes": ["The spectrum is that of independent particles, without local fields or spin–orbit coupling. The free electrons' damping isn't calculated, but taken as 0.1 eV. The transitions between bands are smeared by 0.1 eV, and their lifetimes, which would smooth peaks and dips, are left out.", "A reflectance is a flat surface's at normal incidence, and the colour is that of its mirror reflection in daylight. They and ε are means over polarisations. The film is free-standing and has that mean ε, and the sunlight is AM1.5G. The sphere is far smaller than the wavelength, and a value for a range is a mean over photon energy.", "r²SCAN puts the filled d bands of Ag too high, so any transitions from them begin too low, in a true metal by some tenths of an eV.", "The lowest plasmon is taken as the first energy at which ε₁ rises through zero with an ε₂ under 2, or under 5 if that zero is sharp. The strongest peak of energy loss can lie far higher."], "values": {"unscreened_plasma_energy_of_free_electrons_eV": 2.88, "least_unscreened_plasma_energy_over_polarisations_eV": 2.48, "polarisation_of_plasmon_and_onset": "across c", "lowest_plasmon_eV": 0.78, "interband_onset_eV": null, "width_of_clear_window_above_plasmon_eV": 0.0, "reflectance_percent": {"450 nm": 55, "550 nm": 50, "633 nm": 47, "650 nm": 47}, "permittivity_at_633_nm": {"ε1": 17, "ε2": 16}, "interband_ε2": {"0.5 eV": 8.2, "0.75 eV": 2.2, "1 eV": 3.0, "1.25 eV": 7.1, "1.5 eV": 14, "2 eV": 16, "3 eV": 23, "5 eV": 6.1}, "colour_CIELAB": {"L*": 76, "a*": 0, "b*": -5, "C*": 5}, "sunlight_absorbed_by_an_opaque_piece_percent": 54, "daylight_through_a_10_nm_film_percent": 20, "width_of_hyperbolic_range_eV": 0.0, "absorption_of_a_small_sphere_in_water_um2_per_um3": {"400 to 700 nm": 8.1, "700 to 1350 nm": 2.6}, "mean_interband_ε2_from_800_to_2500_nm": 6.2}, "structure": {"cell": {"a": 8.053, "c": 19.537}, "sites": [["Ag", "9d", 0.5, 0, 0.5], ["Sc", "3a", 0, 0, 0], ["Sb", "9e", 0.5, 0, 0], ["Se", "6c", 0, 0, 0.2475], ["Se", "18h", 0.1609, 0.8391, 0.0811]], "relaxed_in": "r²SCAN", "starting_structure": "a calculated one from the Alexandria database"}, "ground_state": {"method": "r²SCAN", "program": "dft", "energy_above_hull_meV_per_atom": 20, "magnetic_order": "none"}, "notes_on_the_results": {"notes": ["The free electrons' plasma energy is 2.88 eV (3.1 across c and 2.5 along c). The plasmon is given for light polarised across c, where the crystal conducts best. With the transitions between bands, the lowest plasmon lies at 0.78 eV, where that polarisation's ε₁ rises through zero and ε₂, with the free electrons' part, is 4.1. With such a loss a zero counts only if its width is under a fifth of its energy, and this one's width is 0.11 eV, which depends on the assumed damping. By axis, the lowest plasmons are: 0.78 eV across c and 0.71 eV along c.", "Up to 8 eV, the mean ε₂ of the transitions between bands has a local peak of 26 at 2.8 eV. For light polarised across c, the ε₂ of the transitions between bands is already over 1 at 0.3 eV, the lowest energy that is looked at, so no onset is given. It is over 1 at the plasmon, so no clear window, in which it would stay under 1, opens there.", "Between 0.5 and 5 eV, a small sphere of it in water absorbs with its most prominent peak at 0.74 eV, where its cross-section for each volume is 13 μm² per μm³ and ε is −3.0 + 5.0i for the polarisation that absorbs most. By 5 eV that cross-section has risen further, to 87. The sphere's plasmon needs ε₁ near −3.5 and a small ε₂.", "From 6.73 eV to 7.15 eV, ε₁ is negative for one polarisation and positive for another, and that is the widest of several such stretches. But to count as hyperbolic it has to be larger in size than ε₂ in both, and no such range is 0.05 eV wide. Within that stretch it comes nearest at 6.86 eV, where ε is −0.17 + 2.9i across c and 0.16 + 2.8i along c."]}, "run_times": {"this_property": ["r²SCAN single point with independent-particle optics (15 atoms, 6×6×6 k-mesh, 228 bands, k·p interpolation between the k-points): 4.4 min on 4 vCPUs (Intel Xeon)."]}}